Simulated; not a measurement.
{"formula": "Sr3GeSe4", "space_group": "Pmn2_1", "property": "piezoelectric response", "method": {"name": "r²SCAN+rVV10, from the Berry phases and stresses of strained cells, the Born charges and the vibrations at Γ, at 0 K, with the response to a field in r²SCAN", "program": "dft", "known_error": "In our tests of r²SCAN on three crystals like wurtzite, d₃₃ was 2 to 20% from the measured one, and a soft crystal's coefficients, or those whose electrons' and atoms' parts largely cancel, can be much further off."}, "notes": ["The coefficients are the independent ones of one domain, in Voigt's notation, with x along a and y in the plane of a and b. e is for a held strain, and d for a free crystal. Both change sign in the inverted crystal.", "The remaining notes are on the crystal's structure and ground state.", "The gap in r²SCAN+rVV10 is typically 20 to 30% too narrow, by our tests."], "caution": "Some of these results are doubtful; see the notes after them.", "values": {"largest_longitudinal_e_C_per_m2": 1.82, "largest_longitudinal_d_pC_per_N": null, "largest_shear_d_pC_per_N": null, "size_of_hydrostatic_d_pC_per_N": 1.8, "largest_longitudinal_g_mV_m_per_N": 129, "largest_thickness_coupling_k2_percent": null, "largest_shear_thickness_coupling_k2_percent": null, "largest_clamped_film_e31f_C_per_m2": null, "largest_harvesting_figure_GPa": null, "e_C_per_m2": {"e15": -2.27, "e24": 0.1, "e31": -0.16, "e32": -0.04, "e33": -0.03}, "d_pC_per_N": null, "elastic_constants_GPa": {"C11": 102, "C12": 11.7, "C13": 11.7, "C22": 101, "C23": 13.5, "C33": 101, "C44": 15.3, "C55": 9.7, "C66": 13.6}}, "structure": {"cell": {"a": 12.284, "b": 6.188, "c": 6.188}, "sites": [["Sr", "2a", 0, 0.2453, 0], ["Sr", "4b", 0.2499, 0.2488, 0.499], ["Ge", "2a", 0, 0.7816, 0.4642], ["Se", "2a", 0, 0.1922, 0.4971], ["Se", "2a", 0, 0.7484, 0.0538], ["Se", "4b", 0.2456, 0.7493, 0.4976]], "relaxed_in": "r²SCAN+rVV10", "starting_structure": "a calculated one from the Alexandria database"}, "ground_state": {"method": "r²SCAN+rVV10", "program": "dft", "energy_above_hull_meV_per_atom": 49, "magnetic_order": "none"}, "notes_on_the_results": {"notes": ["Strain coefficients, for a free crystal, as calculated but too unsure to count: d₁₅ = −235, d₂₄ = 6.3, d₃₁ = −1.5, d₃₂ = −0.2 and d₃₃ = −0.1 pC/N.", "The longitudinal e is largest in size along (x, y, z) = (0.81, 0.00, 0.58), at −1.82 C/m². Of that, −0.03 comes from the electrons with the atoms held, and −1.79 from the atoms' shifts, to which the vibration at 29 cm⁻¹ (61% Ge and 31% Se, by kinetic energy) gives −1.72.", "The coupling k² of a plate's longitudinal thickness vibration is too unsure to count as a result, since a strain or a vibration is so soft that a small error in its stiffness would change it by more than a quarter. A shear thickness vibration's k² is too unsure to count as a result, since a small error in the forces would change it by more than a quarter.", "A clamped film's transverse coefficient e₃₁,f is too unsure to count as a result, since a small error in the forces would change it by more than a quarter.", "The strain coefficients d are too unsure to count one by one, since together they would change by more than a quarter with C₁₁, C₂₂, … C₆₆ each 1 GPa stiffer and the vibrations stiffer by their likely error. Most of that change comes from the vibrations, the lowest of which is at 29 cm⁻¹. So stiffened, the largest longitudinal d would be 53.0 pC/N and the largest shear coefficient would be 136 pC/N. A plate's largest voltage coefficient g is less sensitive, and is 129 mV m/N in size, with the field along (x, y, z) = (0.55, 0.00, 0.84). The hydrostatic coefficient, which is the polarisation that an equal pressure on all sides gives, is less sensitive, and is 1.8 pC/N in size. For a field along the polar axis, in whichever sense gives the larger result, the least of the three principal strain coefficients is 0.1 pC/N. That is no further from zero than its error of 0.8 pC/N, so its sign isn't settled.", "Those oversensitive figures came out as follows: the longitudinal k² 8.8%, the shear k² 40.8%, e₃₁,f 3.86 C/m², e₃₁,f²/ε 17.5 GPa, the largest longitudinal d 90.9 pC/N and the largest shear coefficient 234.7 pC/N."]}, "run_times": {"this_property": ["r²SCAN+rVV10 finite-difference Γ-point phonons with their ground state (16 atoms, 36 k-points): 4.3 min on 16 vCPUs (Intel Xeon).", "r²SCAN DFPT permittivity and Born charges with their ground state (16 atoms, 36 k-points, 108-point k-mesh for the density and further k-points of its own for the field's response): 3.1 min on 16 vCPUs (Intel Xeon).", "r²SCAN+rVV10 single point with Berry-phase polarisation, 7 runs (16 atoms, 32 k-points): 40 to 51 s each on 4 vCPUs (Intel Xeon), summing to 5.0 min.", "Together these used 2.3 vCPU-hours."]}}